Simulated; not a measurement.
{"formula": "NH4BePO4", "space_group": "Pna2_1", "property": "Seebeck coefficient against doping and temperature", "of": {"carriers": "electrons"}, "method": {"name": "Boltzmann equation at a constant relaxation time, on r²SCAN's bands with spin–orbit coupling", "program": "The DFT code and BoltzTraP2 26.3.1", "known_error": "In our only tests with gaps over 1 eV in r²SCAN, on three oxides and TiCoSb, whose gaps reach 2.2 eV, it fell short of all 14 measured coefficients, typically by a third. Our checks add no k-points between the lines that a note describes, so a value can occasionally be off by several times what they show, above all where many bands cross near an edge, as in a supercell."}, "notes": ["Each mass is that of one parabolic band with as many electrons and the same conductivity or Seebeck coefficient.", "The values without an axis are for grains of all orientations side by side.", "While one sign of carrier conducts, the coefficient depends on how the relaxation time changes with energy, and not on its length. The second set of values has scattering in proportion to the density of states, which in doped crystals missed measurements by more, nearly always falling short, and sometimes had the wrong sign.", "The highest power factor is sought among the dopings of 10¹⁷ to 10²¹ per cm³ that give the coefficient the carriers' own sign, and leave the Fermi level within 0.5 eV of the gap.", "Doping only moves the Fermi level in the static crystal's bands, which is crude at 10²¹ per cm³. Phonon drag and polarons are left out, and whether the crystal can be so doped or so heated isn't calculated.", "The remaining notes are on the crystal's structure and ground state.", "The gap in r²SCAN is typically 20 to 30% too narrow, by our tests."], "values": {"net_doping_per_cm3": [1e+18, 1e+19, 1e+20, 1e+21], "seebeck_coefficient_microvolt_per_K": {"300 K": [-414, -222, -73, null], "600 K": [-504, -308, -131, null], "900 K": [-557, -360, -175, null]}, "seebeck_coefficient_with_scattering_by_density_of_states_microvolt_per_K": {"300 K": [-370, -182, -49, null], "600 K": [-458, -263, -94, null], "900 K": [-508, -312, -131, null]}, "seebeck_coefficient_by_axis_microvolt_per_K": {"a": {"300 K": [null, null, -73, null], "600 K": [-503, -307, -131, null], "900 K": [-556, -360, -174, null]}, "b": {"300 K": [null, null, -73, null], "600 K": [null, -308, -130, null], "900 K": [-557, -360, -174, null]}, "c": {"300 K": [-414, -222, -73, null], "600 K": [-504, -308, -132, null], "900 K": [-558, -361, -175, null]}}, "conductivity_over_relaxation_time_1e18_per_ohm_m_s": {"300 K": [0.052, 0.51, 5.0, null], "600 K": [0.05, 0.5, 4.9, null], "900 K": [0.049, 0.49, 4.8, null]}, "conductivity_over_relaxation_time_by_axis_1e18_per_ohm_m_s": {"a": {"300 K": [null, null, 4.8, null], "600 K": [0.049, 0.49, 4.8, null], "900 K": [0.048, 0.48, 4.7, null]}, "b": {"300 K": [null, null, 5.1, null], "600 K": [null, 0.51, 5.0, null], "900 K": [0.05, 0.5, 4.9, null]}, "c": {"300 K": [0.052, 0.52, 5.1, null], "600 K": [0.051, 0.51, 5.0, null], "900 K": [0.05, 0.5, 4.9, null]}}, "fermi_level_above_the_conduction_band_bottom_eV": {"300 K": [-0.06, 0.01, 0.14, null], "600 K": [-0.17, -0.05, 0.12, null], "900 K": [-0.31, -0.12, 0.1, null]}, "conductivity_mass_in_electron_masses": {"300 K": [0.55, 0.55, 0.56, null], "600 K": [0.56, 0.56, 0.57, null], "900 K": [0.57, 0.57, 0.59, null]}, "seebeck_mass_in_electron_masses": {"300 K": [0.54, 0.54, 0.54, null], "600 K": [0.54, 0.54, 0.54, null], "900 K": [0.55, 0.55, 0.55, null]}, "highest_power_factor_over_relaxation_time_1e10_W_per_m_K2_s": {"300 K": 3.1, "600 K": 8.4, "900 K": 15}, "doping_at_that_power_factor_per_cm3": {"300 K": 4e+19, "600 K": 9e+19, "900 K": 2e+20}, "seebeck_coefficient_at_that_power_factor_microvolt_per_K": {"300 K": -128, "600 K": -136, "900 K": -130}, "gap_of_these_bands_eV": 5.9}, "structure": {"cell": {"a": 8.721, "b": 8.588, "c": 4.936}, "sites": [["N", "4a", 0.0039, 0.1946, 0], ["H", "4a", 0.0068, 0.2938, 0.1146], ["H", "4a", 0.01, 0.2251, 0.8001], ["H", "4a", 0.0976, 0.8627, 0.5436], ["H", "4a", 0.0993, 0.1295, 0.0539], ["Be", "4a", 0.1748, 0.4072, 0.4858], ["P", "4a", 0.1841, 0.5855, 0.9862], ["O", "4a", 0.0104, 0.6076, 0.9929], ["O", "4a", 0.2328, 0.455, 0.1833], ["O", "4a", 0.2357, 0.5383, 0.6986], ["O", "4a", 0.2385, 0.2373, 0.5673]], "relaxed_in": "r²SCAN", "starting_structure": "a calculated one from the Materials Project"}, "ground_state": {"method": "r²SCAN", "program": "dft", "energy_above_hull_meV_per_atom": 0, "magnetic_order": "none"}, "notes_on_the_results": {"notes": ["The bands have a gap of 5.90 eV, against a gap of 5.90 eV without spin–orbit coupling.", "Within 0.3 eV of their bottom, the conduction bands have minima at Γ (one valley).", "The sums count the calculated bands' states within 1.2 eV of the band edges, with BoltzTraP2's limit on the Fermi function's argument (fd._FD_XMAX) set to 60. For the second set, our script finds the mean squared velocity at each energy in bins of 0.005 meV, on up to eight randomly shifted k-meshes.", "BoltzTraP2 interpolated the bands from 275 k-points that symmetry leaves distinct, and misses further points near the edges by about 1 meV. The crystal's lattice planes lie up to 8.7 Å apart, so each k-point near a band edge was put on a line of 12 across the zone, at right angles to those planes. As a check, the sums were repeated with lines of half as many, and with a Fourier series that is smoother from one line to the next, each time with other random shifts. That changes the given tables of Seebeck coefficients and conductivities by 5% or less, with a coefficient's size taken as at least 86 μV/K and at most 500. Any that it changes by over 5%, or doesn't give, is null, as is an axis's coefficient wherever its conductivity is. So is any mass or power factor that rests on one, or itself changes by over 10%, or whose best doping isn't settled.", "A Seebeck coefficient is also null where the Fermi level would lie over 0.5 eV beyond the gap, which wasn't calculated."]}, "run_times": {"this_property": ["r²SCAN+SOC single point with band energies, 3 runs (44 atoms, 24 k-points): from 35 s (bands at 28 k-points) to 65 s (bands at 69 k-points) on 16 vCPUs (AMD EPYC), summing to 2.3 min.", "r²SCAN+SOC single point with band energies (44 atoms, 24 k-points, bands at 187 k-points): 2.7 min on 16 vCPUs (Intel Xeon).", "BoltzTraP2, band interpolation and Boltzmann transport, 3 runs (44 atoms, 28 bands): from 29 s to 36 s (both of those: 275 irreducible k-points) on 4 vCPUs (AMD EPYC), summing to 99 s.", "BoltzTraP2, band interpolation and search for valleys (44 atoms, 28 bands, 94 irreducible k-points): 2 s on 4 vCPUs (Intel Xeon).", "Together these used 86 vCPU-minutes."]}}